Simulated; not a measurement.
{"formula": "Y2ScMgO", "space_group": "P4/mmm", "property": "surface energy and work function", "of": {"face": "(0 0 1)", "terminations": ["ScMg, with Y2O at 2.22 Å beneath it as cut", "Y2O, with ScMg at 2.22 Å beneath it as cut"]}, "method": {"name": "r²SCAN on a slab", "program": "dft", "known_error": "In our r²SCAN tests, work functions were 0.2 eV too low on average and up to 0.7 (37 faces of 16 crystals), and five elements' mean surface energies within 21% of measurement; compounds' are untested."}, "notes": ["The surface stress is rough: in our test on one face of a metal, it went from 0.8 to 1.9 N/m with the mesh and the thickness.", "The cut breaks 16.9 Y–Mg (3.30 Å), 16.9 Y–Sc (3.30 Å) and 4.2 Sc–O (2.22 Å) bonds per nm², for the two new faces together.", "The slab's two sides differ, so its energy and stress are their means, and any pair of numbers is in the order of the terminations.", "The slab is bare and stoichiometric. A learned potential (PET-OMat) chose its cut and starting positions, from which r²SCAN relaxed it, with its middle held. A reconstruction may have been missed, and no other thickness was tried."], "structure": {"cell": {"a": 4.87, "c": 4.442}, "sites": [["Y", "2e", 0, 0.5, 0.5], ["Sc", "1a", 0, 0, 0], ["Mg", "1c", 0.5, 0.5, 0], ["O", "1b", 0, 0, 0.5]], "relaxed_in": "r²SCAN", "starting_structure": "a calculated one from the Alexandria database", "slab": {"atoms": 20, "thickness_A": 17.8, "surface_cell": {"a": 4.87, "b": 4.87, "gamma": 90.0}}}, "values": {"mean_surface_energy_J_per_m2": 1.14, "work_function_eV": [2.88, 3.0], "mean_tensile_surface_stress_averaged_over_directions_N_per_m": 1.4, "outer_atoms_move_out_from_slab_middle_A": [{"Sc": -0.14, "Mg": -0.08}, {"Y": 0.02, "O": -0.05}]}, "ground_state": {"method": "r²SCAN", "program": "dft", "energy_above_hull_meV_per_atom": 35, "magnetic_order": "none"}, "run_times": {"this_property": ["The learned potential PET-OMat, first guess at the structure, which DFT may not use (5 atoms): 6 s on 4 vCPUs (Intel Xeon).", "The learned potential PET-OMat, screening and relaxations of candidate slabs, 3 runs (at most 112 atoms): from 37 s (1 face) to 3.8 min (12 faces) on 16 vCPUs (AMD EPYC), summing to 5.3 min.", "r²SCAN relaxation in a fixed cell, 4 runs (cell with vacuum): from 15 s (15 atoms, 72 k-points, 4 steps) to 2.4 min (25 atoms, 54 k-points, 5 steps) on 16 vCPUs, summing to 4.0 min.", "r²SCAN single point, 5 runs: from 16 s (20 atoms, 144 k-points, cell with vacuum) to 2.2 min (50 atoms, 56 k-points, cell with vacuum) on 16 vCPUs, summing to 4.2 min.", "r²SCAN single point, 3 runs (5 atoms): from 22 s (2,184 k-points) to 34 s (1,976 k-points) on 4 vCPUs (Intel Xeon), summing to 78 s.", "Together these used 3.7 vCPU-hours.", "These runs were for 4 cuts of its faces together."]}}